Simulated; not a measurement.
{"formula": "Rb2SnAsH", "space_group": "P2_1/m", "property": "orbital make-up of the electronic states", "method": {"name": "r²SCAN+rVV10, with Löwdin's projections of the states", "program": "our DFT code", "known_error": "In our tests on 61 crystals, our DFT code and VASP agreed within 0.05 eV on a centre and 1 point on a share nine times in ten, but another choice of orbitals often changes a share by 10 to 60% of itself, and typically moves a centre by 0.1 eV, or by 0.3 for an early metal's d and 0.7 for a metal's p."}, "notes": ["Our DFT code projects the states on free atoms' orbitals, made orthogonal by Löwdin's method, and our own script averages over energy, so counts and shares are approximate.", "A shell's centre is the mean energy of the middle 80% of its filled states, over all its element's atoms, and its marks are the means around their 10% and 90% points. Its count includes its share of the bonds, so a formally empty shell has one too.", "Energies are from the valence-band top, and states are counted down to −12 eV, or −17 for Rb 4p, Sn 5s, Sn 5p, As 4s and As 4p. A shell may have gaps between its marks, so its centre is a mean and needn't be a level. Weight in a distant band can pull a mark far out, and the centre too.", "The shares of the highest filled and the lowest empty state are means over any states that are degenerate with them. Those within 0.3 eV can differ, since a flatter band nearby can outweigh that state.", "The rest of the states lies in shells that aren't named, such as most elements' outer s, or in no orbital, as between the atoms. Most metals' empty p shells aren't projected on, so their neighbours' counts and shares take in part of that weight.", "These states are calculated without spin–orbit coupling, which would split Rb 4p and Sn 5p."], "caution": "The crystal's structure or ground state is in some doubt; see the notes after the results.", "structure": {"cell": {"a": 6.907, "b": 4.174, "c": 10.957, "beta": 101.4}, "sites": [["Rb", "2e", 0.205, 0.25, 0.4016], ["Rb", "2e", 0.7183, 0.25, 0.9418], ["Sn", "2e", 0.685, 0.25, 0.3056], ["As", "2e", 0.1593, 0.25, 0.799], ["H", "2e", 0.4352, 0.25, 0.2071]], "relaxed_in": "r²SCAN+rVV10", "starting_structure": "a calculated one from the Alexandria database"}, "values": {"filled_shells": {"Rb 4p": {"electrons_per_atom": 6.0, "centre_eV": -12.24, "lower_mark_eV": -12.5, "upper_mark_eV": -12.0}, "Sn 5s": {"electrons_per_atom": 1.5, "centre_eV": -6.87, "lower_mark_eV": -10.6, "upper_mark_eV": -2.0}, "Sn 5p": {"electrons_per_atom": 2.6, "centre_eV": null, "lower_mark_eV": null, "upper_mark_eV": -0.9}, "As 4s": {"electrons_per_atom": 1.7, "centre_eV": -9.94, "lower_mark_eV": -11.2, "upper_mark_eV": -6.3}, "As 4p": {"electrons_per_atom": 4.1, "centre_eV": -1.72, "lower_mark_eV": -4.5, "upper_mark_eV": -0.6}, "H 1s": {"electrons_per_atom": 1.2, "centre_eV": -4.58, "lower_mark_eV": -7.4, "upper_mark_eV": -1.5}}, "shares_within_0.3_eV_of_the_valence_band_top_percent": {"As 4p": 54, "Sn 5p": 22, "H 1s": 8, "Sn 5s": 6, "the rest": 10}, "shares_within_0.3_eV_of_the_conduction_band_bottom_percent": {"Sn 5p": 26, "As 4p": 15, "As 4s": 13, "Sn 5s": 12, "H 1s": 1, "the rest": 33}, "shares_of_the_highest_filled_state_percent": {"As 4p": 55, "Sn 5p": 21, "H 1s": 9, "Sn 5s": 7, "the rest": 7}, "shares_of_the_lowest_empty_state_percent": {"Sn 5p": 24, "As 4s": 15, "Sn 5s": 14, "As 4p": 14, "the rest": 34}}, "ground_state": {"method": "r²SCAN+rVV10", "program": "our DFT code", "energy_above_hull_meV_per_atom": 0, "magnetic_order": "none"}, "notes_on_the_results": {"notes": ["Part of Sn 5p lies far down, among the s bands, which pull its lower mark down to −8.0 eV, and can pull its centre too, which comes out at −2.73 eV, so neither is given as a value.", "The highest energy at which Rb 4p holds most of the states is −11.93 eV, and the next band begins 0.90 eV above that.", "The remaining notes are on the crystal's structure and ground state.", "At its size, the gap in r²SCAN+rVV10 is typically 20 to 40% too narrow, by our tests, and can be under half the real one."]}, "run_times": {"this_property": ["Our DFT code, r²SCAN+rVV10 single point with density of states (10 atoms, 105 k-points, 624-point k-mesh for the density of states): 21 s on 16 vCPUs (AMD EPYC)."]}}